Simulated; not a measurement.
{"formula": "NaBa2AmO6", "space_group": "Fm-3m", "property": "refractive index and optical absorption", "method": {"name": "r²SCAN with spin–orbit coupling, by independent particles, with the shift that would give HSE06's gap without the coupling, and without excitons, local fields or phonons", "program": "dft", "known_error": "In our tests it missed 15 measured gaps of compounds of Tl, Pb or Bi by 0.4 eV on average, mostly too low, and eight refractive indices were 4% too high."}, "notes": ["Each transition is smeared by 0.1 eV, which limits how well an onset is placed.", "The remaining notes are on the crystal's structure and ground state.", "Nearly all the compounds of Am from which the hull is built are copies of like elements' compounds, so a missing competing phase is likelier than usual.", "In our tests against measurement, r²SCAN bound trivalent americium too weakly, by about 0.8 eV for each Am atom, and tetravalent by 0.4. So it can make americium divalent where it really isn't.", "The gap in r²SCAN is typically 20 to 30% too narrow, by our tests."], "caution": "Some of these results are doubtful; see the notes after them.", "values": {"refractive_index_at_long_wavelengths": 1.99, "electronic_permittivity": 3.98, "refractive_index_at_589_nm": 2.04, "abbe_number": 29, "onset_of_direct_absorption_at_1_per_μm_eV": 3.84, "onset_above_band_gap_eV": 0.03, "onset_of_direct_absorption_at_10_per_μm_eV": 4.63, "direct_absorption_at_589_nm_per_μm": 0, "efficiency_of_an_ideal_solar_cell_0.5_μm_thick_by_direct_absorption_percent": 0.1}, "structure": {"cell": {"a": 8.483}, "sites": [["Na", "4a", 0, 0, 0], ["Ba", "8c", 0.25, 0.25, 0.25], ["Am", "4b", 0.5, 0.5, 0.5], ["O", "24e", 0.2674, 0, 0]], "relaxed_in": "r²SCAN", "starting_structure": "a guess, made by putting other elements into another crystal's structure, with its cell estimated from like compounds, by learned potentials and a fit to DFT's volumes"}, "ground_state": {"method": "r²SCAN", "program": "dft", "energy_above_hull_meV_per_atom": 10, "magnetic_order": "none"}, "notes_on_the_results": {"notes": ["Every transition is moved up by 2.15 eV, which without the coupling would make the least direct gap 3.78 eV, as in HSE06. The coupling widens r²SCAN's least direct gap by 0.05 eV, to 1.68 eV, which the shift makes 3.83 eV. It widens r²SCAN's band gap by 0.04 eV, and the same change turns the 3.78 eV in HSE06 into 3.82 eV.", "Up to 11 eV, the mean ε₂, smoothed by 0.1 eV, has peaks of 3.9 at 5.2 eV, 2.4 at 6.6 eV, 7.3 at 7.5 eV and 6.2 at 9.0 eV.", "Without the coupling, by the same functional and shift, absorption would reach 1 per μm at 4.44 eV, which is 0.66 eV above its band gap of 3.78 eV; the index at 589 nm would be 2.06; the Abbe number would be 28.5; a film's efficiency would be 0.0%.", "The shift exceeds the unshifted direct gap with the coupling, so the strength of the absorption near the edge is uncertain. r²SCAN misplaces the f levels of Am, so the transitions from or to them are unreliable.", "HSE06's own gap with the coupling is 3.40 eV, where this spectrum takes 3.82."]}, "run_times": {"this_property": ["HSE06 single point with band energies (10 atoms, 4×4×4 k-mesh, bands at 2 k-points): 19 s on 16 vCPUs (AMD EPYC).", "r²SCAN+SOC single point with band energies (10 atoms, 4×4×4 k-mesh, with a search for the band edges over many further k-points): 15 s on 16 vCPUs (AMD EPYC).", "r²SCAN+SOC single point with independent-particle optics (10 atoms, 5×5×5 k-mesh, 30×30×30 k-mesh for the optics, 110 empty bands): 51 min on 16 vCPUs (Intel Xeon).", "r²SCAN single point with independent-particle optics (10 atoms, 5×5×5 k-mesh, 30×30×30 k-mesh for the optics, 55 empty bands): 2.4 min on 16 vCPUs (Intel Xeon).", "r²SCAN single point with independent-particle optics (10 atoms, 5×5×5 k-mesh, 55 empty bands, k·p interpolation between the k-points): 2.5 min on 4 vCPUs (Intel Xeon).", "Together these used 15 vCPU-hours."]}}